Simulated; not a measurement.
{"formula": "Y2Mo4O15", "space_group": "P2_1/c", "property": "pair of antisites", "of": {"defect": "Mo and Y on each other's sites", "charge": 0}, "method": {"name": "r²SCAN supercell, relaxed in a fixed cell", "program": "dft", "known_error": "It wasn't checked against measurement; in seven tests a larger cell changed it by up to 0.34 eV, and may change it by more where the two atoms aren't neighbours or leave their sites."}, "notes": ["Two nearby atoms of unlike elements, from among Mo and Y, were exchanged in a supercell of 84 atoms that repeats every 11.0 Å, and all atoms were relaxed in the fixed cell.", "Only the neutral defect was calculated, though in a crystal with a gap a charged one may cost less.", "An element's sites are numbered in the order in which the structure lists them.", "The remaining notes are on the crystal's structure and ground state.", "In a wide-gap oxide of Ti, V, Nb, Ta, Mo or W, the gap in r²SCAN is typically 0 to 15% below the measured edge of absorption, by our tests."], "values": {"energy_to_exchange_two_nearby_atoms_eV": 4.65}, "structure": {"cell": {"a": 6.818, "b": 9.605, "c": 10.587, "beta": 105.27}, "sites": [["Y", "4e", 0.2892, 0.0231, 0.7246], ["Mo", "4e", 0.1196, 0.0962, 0.1551], ["Mo", "4e", 0.4195, 0.7435, 0.9893], ["O", "2a", 0, 0, 0], ["O", "4e", 0.0523, 0.0292, 0.2914], ["O", "4e", 0.1108, 0.2227, 0.6461], ["O", "4e", 0.2557, 0.6352, 0.3843], ["O", "4e", 0.2814, 0.6529, 0.0821], ["O", "4e", 0.3767, 0.0567, 0.1812], ["O", "4e", 0.3802, 0.168, 0.9006], ["O", "4e", 0.4791, 0.1266, 0.6039]], "relaxed_in": "r²SCAN", "starting_structure": "a measured one from the Crystallography Open Database"}, "ground_state": {"method": "r²SCAN", "program": "dft", "energy_above_hull_meV_per_atom": 0, "magnetic_order": "none"}, "notes_on_the_results": {"notes": ["The cheapest pair is Mo1–Y (3.85 Å), whose exchange takes 4.65 eV.", "The mean distance to the atoms that were nearest to each site goes from 1.78 to 2.21 Å with Y on Mo1's site (4 O, which end at 1.99 to 2.40 Å) and from 2.31 to 2.14 Å with Mo on Y's site (7 O, which end at 1.72 to 3.30 Å). The distances that shorten by 0.4 Å or more, to under 3.6 Å, are 2 Mo–O from 2.29 to 1.75 Å, 1 Mo–O from 3.19 to 1.99 Å, 1 Mo–Y from 3.81 to 3.39 Å, 1 Mo–O from 4.12 to 3.48 Å, 1 O–O from 3.27 to 2.55 Å, 2 O–O from 3.21 to 2.71 Å and 6 more, which may include new bonds. Besides, 3 O move by 0.6 to 1.0 Å.", "The crystal's gap in r²SCAN is 3.76 eV, and the swap leaves 4.0 electrons in it, about 0.5 eV above the valence band, and 4.0 electrons in it, about 1.0 eV above the valence band, and 4.0 empty states in it, about 2.9 eV above the valence band, and 2.0 empty states in it, about 3.4 eV above the valence band. Further filled levels lie up to about 0.1 eV above the valence band.", "A learned potential (PET-OMat) gave DFT its first guesses, and found no other low minimum by pushing the atoms around this pair, leaving aside any in which it goes back. Also relaxed: Mo1–Y (3.55 Å), 0.92 eV higher; Mo1–Y (4.06 Å), 1.40 eV higher. Further pairs were relaxed only with that potential, which puts Mo2–Y (3.84 Å), Mo2–Y (3.99 Å), Mo2–Y (3.87 Å) and Mo2–Y (3.81 Å) higher, though it can misrank them."]}, "run_times": {"this_property": ["The learned potential PET-OMat, relaxations of a supercell with an antisite pair (84 atoms, 7 defect positions): 2.7 min on 16 vCPUs (AMD EPYC).", "r²SCAN relaxation in a fixed cell, 4 runs (84 atoms, 5 k-points): from 42 s (8 steps) to 74 s (12 steps) on 16 vCPUs (AMD EPYC), summing to 3.5 min.", "r²SCAN single point, 8 runs: from 30 s (84 atoms, 5 k-points, spin-polarised) to 52 s (84 atoms, 18 k-points) on 16 vCPUs, summing to 5.2 min.", "r²SCAN single point (42 atoms, 10 k-points): 29 s on 4 vCPUs (AMD EPYC).", "Together these used 3.1 vCPU-hours.", "Its runs, timed or not, include those on the perfect crystal."]}}